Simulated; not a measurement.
{"formula": "In7GaO12", "space_group": "C2/c", "property": "point defect", "of": {"defect": "interstitial O"}, "method": {"name": "r²SCAN supercell at one k-point, searched from several starting structures in PBEsol, relaxed in VASP, given its energies by single points in our DFT code, corrected for its size, and set against HSE06's band edges", "program": "VASP 6.6.1 for the supercells' structures, with our DFT code for their energies, our DFT code for the band edges and the permittivity, and pydefect 0.10.1 for the correction", "known_error": "This sort of defect wasn't checked systematically, but donors' levels deeper than 0.1 eV were 0.4 eV from measured ones on average, and anion vacancies' 0.6 eV; formation energies were 0.5 eV off for Schottky and Frenkel pairs, nearly all in halides, and a like calculation of neutral oxygen vacancies was 0.8 eV off. All those tests but the oxygen vacancies' had VASP's energies for the supercells, and not our DFT code's. The cells weren't relaxed again in our DFT code, which would usually change the energies only slightly. A capture's relaxation and emission peak are more sensitive to that."}, "notes": ["Charges from +2 to −2 were calculated, in a supercell of 80 atoms whose images lie 10.0 Å apart. There, at one mean-value k-point, away from Γ, VASP relaxed 16 defect structures with PBEsol, and then, with r²SCAN, the best at each charge that the defect held. A relaxation stops, often at its first step in the second functional, once it is predicted to gain under 4 meV more in the first or 8 meV in the second, and that gain is counted. One that runs out of steps may have up to 50 meV left. The size correction (after Kumagai and Oba) uses a static permittivity of 10.8 to 11.0 by axis.", "O₂ is taken as no richer than at 1000 K and 1 bar, and all else is at 0 K.", "The remaining notes are on the crystal's structure and ground state.", "The gap of an oxide of Zn, Cd, In or tetravalent Sn in r²SCAN is often half the real one."], "caution": "Some of these results are doubtful; see the notes after them.", "structure": {"cell": {"a": 14.171, "b": 10.045, "c": 10.043, "beta": 134.84}, "sites": [["In", "4a", 0, 0, 0], ["In", "4e", 0, 0.2204, 0.25], ["In", "4e", 0, 0.7093, 0.25], ["In", "8f", 0.2148, 0.2512, 0.7178], ["In", "8f", 0.2446, 0.4973, 0.5299], ["Ga", "4b", 0, 0.5, 0], ["O", "8f", 0.0841, 0.3729, 0.4545], ["O", "8f", 0.098, 0.1341, 0.7419], ["O", "8f", 0.1269, 0.3665, 0.0392], ["O", "8f", 0.1336, 0.4155, 0.7617], ["O", "8f", 0.1346, 0.1396, 0.2293], ["O", "8f", 0.1398, 0.0983, 0.5065]], "relaxed_in": "r²SCAN", "starting_structure": "an ordered model of a disordered alloy, made by putting other elements into a structure from the Materials Project or the Crystallography Open Database and relaxing it with the learned potential PET-OMat"}, "values": {"host_band_gap_eV": 2.66, "stable_charges": [2, 1, 0, -2], "further_charges_may_be_stable": true, "transition_levels": [{"charges": "+2/+1", "above_valence_band_eV": 0.53, "below_conduction_band_eV": 2.12}, {"charges": "+1/0", "above_valence_band_eV": 0.9, "below_conduction_band_eV": 1.76}, {"charges": "0/-2", "above_valence_band_eV": 2.37, "below_conduction_band_eV": 0.28}], "formation_energy_with_fermi_level_at_valence_band_top_eV": {"+2": 1.3, "+1": 1.83, "0": 2.73, "-1": 5.19, "-2": 7.48}, "formation_energy_with_fermi_level_in_mid_gap_eV": 2.73, "growth_for_these_energies": {"favours_the_defect": "most", "chemical_potentials_from_elements_at_0_K_eV": {"O": -1.1}, "in_equilibrium_with": ["the phases into which the crystal would decompose, in its place", "O₂ gas at 1000 K and 1 bar"]}, "opposite_growth": {"chemical_potentials_from_elements_at_0_K_eV": {"O": -3.07}, "in_equilibrium_with": ["the phases into which the crystal would decompose, in its place", "solid InGaO₃ from the Materials Project", "solid InO from Alexandria"], "adds_to_formation_energy_eV": 1.97}, "unpaired_electrons": {"+2": 0, "+1": 1, "0": 0, "-2": 0}, "capture_of_a_carrier": {"charge_before": 1, "captures": "electron", "zero_phonon_line_eV": 1.76, "relaxation_energy_eV": null, "mean_phonon_energy_meV": null, "huang_rhys_factor": null, "classical_barrier_to_nonradiative_capture_eV": null, "emission_peak_if_radiative_eV": null, "emission_width_at_300_K_eV": null}}, "ground_state": {"method": "r²SCAN", "program": "our DFT code", "energy_above_hull_meV_per_atom": 19, "magnetic_order": "none"}, "notes_on_the_results": {"notes": ["Aligned by the mean electrostatic potential, HSE06's valence-band top lies 0.73 eV below r²SCAN's, and its conduction-band bottom 0.22 eV above r²SCAN's, whose gap is 1.71 eV with the supercell's settings. Unless it is said below, a deep level stays put while those edges move, so its depth changes by that edge's shift.", "The formation energies and levels are from single points in our DFT code with r²SCAN, at the same k-point, on the structures that VASP relaxed: the perfect cell's and the defect's at charges of +2, +1, 0, −1 and −2. The elements' energies are our DFT code's too, as the chemical potentials are. The structures, the spins, the orbitals that decide which states count and the relaxation that follows a capture are VASP's. So are r²SCAN's own gap and band edges above, and the energy by which the perfect crystal traps a carrier, which therefore compares only roughly with the energies here.", "The level (0/−2) takes more than one electron at once, but there the charge −1 lies 0.09 eV higher, so near that a negative U isn't shown.", "At a charge of −2, it has 4 In at 2.11 to 2.23 Å and 3 O at 2.49 to 2.55 Å. At a charge of 0, it has 1 O at 1.53 Å. At a charge of +1, with one unpaired electron and 62% of the atoms' spin on two O, it has 1 O at 1.42 Å. At a charge of +2, it has 2 O at 1.46 to 1.50 Å.", "These energies put the crystal 19 meV per atom above its competing phases of other formulas, which is within the functional's error, so it is taken as level with them, which narrows the chemical potentials' range or fixes them. From its element at 0 K, whatever else that would form, it costs 1.10 eV less.", "At a charge of +1 the defect can capture an electron from the conduction-band bottom, which frees 1.76 eV. The energy that the atoms then give to phonons is too sensitive to the small forces that were left on the initial structure, so it isn't given, and nor is what follows from it. Any error in HSE06's gap passes into these energies.", "That near the conduction-band bottom, and at so high a charge, (0/−2) may not lie in the gap at all, given the error of the correction for the cell's size.", "The level (+2/+1) lies inside r²SCAN's own valence band, and would leave the gap if it moved with that edge to HSE06's. By this method, the last hole at a charge of +2 is bound hardly more deeply, if at all, than one that traps itself in the perfect crystal, which gains 0.38 eV with its self-interaction avoided. So it may belong or pass to the host, and that charge may not be stable. Each charge's spin was chosen in PBEsol, at a k-point that splits degenerate levels, so a higher one may be the true one. Only its likeliest places were calculated, so a lower one may have been missed. Only the nearest neighbours are listed, so longer bonds may be left out. HSE06 often makes so wide a gap too narrow, by a few tenths of an eV or, in the widest, by over 2 eV, so levels may lie further from one edge or both than is given, and one just inside the true gap may be missed. The edges' error also passes into the formation energies of charged states, and of those with a shallow or localised carrier."]}, "run_times": {"this_property": ["Our DFT code, r²SCAN single point, 7 runs: from 13 s (40 atoms, 24 k-points) to 3.8 min (81 atoms, 1 k-point, spin-polarised, charged cell) on 4 vCPUs, summing to 7.2 min.", "Our DFT code, HSE06 single point with band energies (40 atoms, 3×3×3 k-mesh, bands at 3 k-points): 5.2 min on 32 vCPUs (AMD EPYC).", "Our DFT code, r²SCAN single point with band energies (40 atoms, 32 k-points, bands at 4 k-points): 14 s on 16 vCPUs (AMD EPYC).", "Our DFT code, r²SCAN DFPT Γ-point phonons, permittivity and Born charges with their ground state (40 atoms, 3×3×3 k-mesh, further k-points of its own for the field's response): 6.8 min on 16 vCPUs (AMD EPYC).", "pydefect, finite-size charge corrections, 16 runs: 1 to 2 s each on 4 vCPUs (AMD EPYC), summing to 31 s.", "Its runs, timed or not, include those on the perfect crystal, and any on an element, but not those behind its hull of competing phases."]}}